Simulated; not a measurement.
{"formula": "K3AcNb2O8", "space_group": "P-3m1", "property": "electric field gradients and quadrupole couplings", "method": {"name": "r²SCAN", "program": "dft", "known_error": "In our tests on 74 crystals, 83 quadrupole couplings of various elements lay typically 10% from the measured ones, and within 25% four times in five, though small ones can be far off."}, "notes": ["The gradients are for atoms at rest. Vzz is the tensor's principal value of largest size. A coupling is the size of eQVzz/h, for the isotope's tabulated quadrupole moment Q (Stone, IAEA, INDC(NDS)-0833, 2021). A site's number counts its element's sites in the structure's order.", "We haven't compared a gradient at Ac with measurement, so the known error doesn't cover it.", "The values leave out spin–orbit coupling.", "The remaining notes are on the crystal's structure and ground state.", "In a wide-gap oxide of Ti, V, Nb, Ta, Mo or W, the gap in r²SCAN is typically 0 to 15% below the measured edge of absorption, by our tests."], "structure": {"cell": {"a": 6.358, "c": 7.822}, "sites": [["K", "1a", 0, 0, 0], ["K", "2d", "1/3", "2/3", 0.3299], ["Ac", "1b", 0, 0, 0.5], ["Nb", "2d", "1/3", "2/3", 0.7861], ["O", "2d", "1/3", "2/3", 0.0152], ["O", "6i", 0.1759, 0.8241, 0.6961]], "relaxed_in": "r²SCAN", "starting_structure": "a calculated one from the Alexandria database"}, "values": {"sites": {"K1": {"Vzz_1e21_V_per_m2": -1.16, "asymmetry": 0.0, "isotope": "39K", "quadrupole_coupling_size_MHz": 1.7, "highest_NQR_line_MHz": 0.849}, "K2": {"Vzz_1e21_V_per_m2": -2.59, "asymmetry": 0.0, "isotope": "39K", "quadrupole_coupling_size_MHz": 3.78, "highest_NQR_line_MHz": 1.89}, "Ac": {"Vzz_1e21_V_per_m2": -27.2, "asymmetry": 0.0}, "Nb": {"Vzz_1e21_V_per_m2": -5.64, "asymmetry": 0.0, "Vzz_axis": "along c (towards a neighbouring O)", "isotope": "93Nb", "quadrupole_coupling_size_MHz": 43.6, "highest_NQR_line_MHz": 7.27}, "O1": {"Vzz_1e21_V_per_m2": -1.35, "asymmetry": 0.0, "isotope": "17O", "quadrupole_coupling_size_MHz": 0.839, "highest_NQR_line_MHz": 0.252}, "O2": {"Vzz_1e21_V_per_m2": 0.87, "asymmetry": 0.57, "isotope": "17O", "quadrupole_coupling_size_MHz": 0.539, "highest_NQR_line_MHz": 0.153}}}, "ground_state": {"method": "r²SCAN", "program": "dft", "energy_above_hull_meV_per_atom": 62, "magnetic_order": "none"}, "notes_on_the_results": {"notes": ["By Löwdin's projections, Nb's d orbitals hold 3.24 electrons, and dxy + dx²−y² − (dxz + dyz)/2 − dz² is −0.14, with z along the axis of Vzz. These counts move charge from anions to cations, so they compare only between sites with like neighbours, and to about 0.03 electron. A positive imbalance makes Vzz more positive, but uneven p orbitals, which aren't counted, often outweigh it."]}, "run_times": {"this_property": ["r²SCAN single point with electric field gradients (14 atoms, 144 k-points): 28 s on 4 vCPUs (Intel Xeon).", "r²SCAN single point (14 atoms, 144 k-points): 35 s on 4 vCPUs (Intel Xeon).", "Together these used 4.2 vCPU-minutes."]}}